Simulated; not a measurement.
{"molecule": "V(OiPr)3", "what": "How triisopropoxovanadium ionises, takes up an electron and breaks into ions, in the gas", "formula": "C9H21O3V", "ligands": {"OiPr": "isopropoxo"}, "about": "Each species is calculated as one molecule in vacuum, in its lowest form found. Molecules are chosen to fill series, and some have never been made.", "series": ["The ions of M(OiPr)3, in the gas", "The ions of VX3, in the gas", "The ions of V(OiPr)ₙ, in the gas", "Ions by the loss of OiPr from M(OiPr)3, in the gas", "Ions by the loss of X from VX3, in the gas", "Ions by the loss of OiPr from V(OiPr)ₙ, in the gas"], "method": {"program": "PySCF 2.15.1, with density fitting. Our own code converges most of its orbitals, by direct minimisation, moves the atoms, and does some of its sums in a faster order.", "structures": "Relaxed in ωB97X-D3(BJ) and def2-TZVP (def2-SVP on C and H past 12 atoms), with core potentials beyond Kr, and with diffuse s and p functions for an anion. Differences of its forces gave the harmonic vibrations. Hirshfeld's charges and spins rest on spherical, spin-restricted Hartree–Fock atoms in their ground configurations, with fractional fillings.", "search": "A neutral's shapes, conformers and spins were searched with the learned potential OrbMol-v2, and then with DFT. Each ion was relaxed in its likely spins, first in def2-SVP, from the neutral's structure, from forms that the potential proposed and, with up to 8 atoms, from stretched and bent ones. It's the lowest form that any start reached, even if its bonds changed. Other isomers weren't searched for, and may lie lower.", "energies": "Differences of single points on those structures, with all electrons and scalar relativity (X2C), in x2c-TZVPPall with diffuse s, p and d functions (on H, x2c-TZVPall with a diffuse s). Each electronic state is the lowest found in ωB97X-D3(BJ), and the other methods start from it. Open shells are unrestricted, and so is a singlet where that was found to lower it. The main method is ωB97M-V, whose VV10 term is added after convergence, and B2GP-PLYP is a double hybrid. Each species has the spin that is lowest in ωB97M-V, unless all three other functionals put another lower. PBE0, and r²SCAN more so, tend to spread a hole or an extra electron too widely, which makes such ions too stable. An anion counts only if it holds its electron, in ωB97M-V and at its own structure, since the energy of one that doesn't depends on the basis.", "shared_terms": "Every method's value includes the same spin–orbit shift, from two-component X2C with Boettger's screening, in a split-valence basis, with 30% exact and 70% non-collinear Slater exchange, whose spin part is scaled where a transition metal's spin would otherwise change. In tests that scaling itself lowered a state by up to 0.14 eV (2% of an ionisation energy), and which states had it isn't recorded. The shift can also miss much of a degenerate level's lowering, which matters most in small radicals of heavy metals. Adiabatic values and thresholds are for 0 K, with the same unscaled zero-point energies. Vertical ones have none. An affinity is positive where the anion lies below the neutral.", "neutrals_whose_search_was_refined_in_PBE0-D3(BJ)_in_dft": ["V(OiPr)3", "OiPr"]}, "checks_against_measurements": ["On 24 measured vertical ionisation energies of transition metals' compounds (d⁰ and d¹⁰ halides and oxides, metallocenes and two carbonyls), ωB97M-V is off by a mean of 0.22 eV (2.3%), which passes the limit of 5% that was set beforehand, as do its trends. It had no case like this one, so this counts as unchecked.", "On 23 measured adiabatic ionisation energies of transition metals' compounds (small oxides, carbonyls, Cp compounds and three monofluorides), ωB97M-V is off by a mean of 0.22 eV (2.9%), which passes the limit of 5% that was set beforehand, as do its trends. It had no case like this one, so this counts as unchecked.", "On 36 measured adiabatic electron affinities of transition metals' compounds (mostly oxides and carbonyls, with only two halides), ωB97M-V is off by a mean of 0.20 eV (9.8%), which passes the limit of 12% that was set beforehand, as do its trends. It had no case like this one, so this counts as unchecked.", "On 14 measured vertical detachment energies (two thirds of them of metal halides' closed-shell anions), ωB97M-V is off by a mean of 0.13 eV (2.7%), but that is too few to judge. It gave no value for 1 more. Its mean signed error is -2.0%, and its largest is 0.22 eV. Its differences between related molecules are 17% off, and 5 of the 5 that are clearly not zero have the right sign. The other methods' mean errors are PBE0-D3(BJ) 11.1% on 14, r²SCAN-D4 15.0% on 14, B2GP-PLYP-D3(BJ) 5.4% on 14, CCSD(T) 1.2% on 14.", "On 16 measured thresholds of dissociative ionisation (of halomethanes, three hydrides and three carbonyls), ωB97M-V is off by a mean of 0.25 eV (2.1%), which passes the limit of 3% that was set beforehand, as do its trends. It had no case like this one, so this counts as unchecked.", "Vertical affinities and the other thresholds have no check of their own."], "check_of_the_search": "120 of these molecules, of up to 25 atoms, were drawn at random and calculated again from other starts, with twice the search. Of 63 main-group ones, 59 kept their ionisation energies and adiabatic affinity within 0.05 eV (about 0.5% of an ionisation energy), and in 1 a value changed by over 0.2 eV or only one search found the ion. Of 57 with a transition metal, 54 kept their ionisation energies and adiabatic affinity within 0.05 eV (about 0.5% of an ionisation energy), and in none a value changed by over 0.2 eV or only one search found the ion.", "check_in_a_second_code": "Psi4 1.11 repeated ωB97M-V's single points for 56 small molecules drawn at random, from its own first guess and with no search for the electronic state. Of 99 adiabatic ionisation energies and affinities, 88 agree within 0.02 eV (about 0.2% of an ionisation energy, or 1% of an affinity), and 9 differ by over 0.1 eV. In 8 of those Psi4's total energies are the higher, as they would be if it stopped in a higher state. The median difference is 0.3 meV. ", "doubts": ["Some of these results are doubtful; see the notes after them."], "ionisation": {"vertical_ionisation_energy": {"eV": {"ωB97M-V": 7.31, "PBE0-D3(BJ)": 7.06, "r²SCAN-D4": 6.57, "B2GP-PLYP-D3(BJ)": 6.66}, "agreement": "They agree on its sign, and span 0.74 eV (10% of ωB97M-V's).", "of_which_eV": {"spin–orbit": 0.0}}, "adiabatic_ionisation_energy": {"eV": {"ωB97M-V": 6.46, "PBE0-D3(BJ)": 6.27, "r²SCAN-D4": 5.85, "B2GP-PLYP-D3(BJ)": 5.89}, "agreement": "They agree on its sign, and span 0.61 eV (9% of ωB97M-V's).", "of_which_eV": {"zero-point": 0.04, "spin–orbit": 0.0}}, "the_ion's_relaxation_from_the_neutral's_structure_in_ωB97M-V_eV": -0.89, "the_orbital_that_is_emptied_in_ωB97M-V": {"percent_on": {"V 3d": 78, "O 2p": 15}, "rms_radius_Å": 1.2, "without_that_electron_it_is_a": "doublet"}}, "attachment": {"vertical_electron_affinity": {"eV": {"ωB97M-V": 0.06, "PBE0-D3(BJ)": 0.09, "r²SCAN-D4": 0.1, "B2GP-PLYP-D3(BJ)": 0.01}, "agreement": "They leave its sign open, as one is within 0.05 eV of zero, and span 0.09 eV (150% of ωB97M-V's).", "of_which_eV": {"spin–orbit": 0.0}}, "adiabatic_electron_affinity": {"eV": {"ωB97M-V": 0.91, "PBE0-D3(BJ)": 0.84, "r²SCAN-D4": 0.68, "B2GP-PLYP-D3(BJ)": 0.78}, "agreement": "They agree on its sign, and span 0.23 eV (25% of ωB97M-V's).", "of_which_eV": {"zero-point": 0.1, "spin–orbit": 0.0}}, "anion's_vertical_detachment_energy": {"eV": {"ωB97M-V": 1.63, "PBE0-D3(BJ)": 1.59, "r²SCAN-D4": 1.39, "B2GP-PLYP-D3(BJ)": 1.55}, "agreement": "They agree on its sign, and span 0.24 eV (15% of ωB97M-V's).", "of_which_eV": {"spin–orbit": 0.0}}, "the_ion's_relaxation_from_the_neutral's_structure_in_ωB97M-V_eV": -0.75, "the_extra_electron's_orbital_in_the_relaxed_anion_in_ωB97M-V": {"percent_on": {"V 3d": 82, "V 4s": 11, "O 2p": 4}, "rms_radius_Å": 1.3, "without_that_electron_it_is_a": "triplet"}}, "breaking": {"a_threshold_is": "The least energy that an electron has to bring, for two parts at rest in their lowest forms. An ion can appear later than that, since no barrier or rate of breaking is calculated, and attachment happens only at the molecule's resonances, which aren't calculated either. A negative threshold means that the step gives out energy. To break a bond into neutrals or an ion pair, an electron usually has to excite the molecule first, which can take several eV more than the energy given. Only the breaks that are listed were calculated, and another, such as one within a ligand or the loss of H2 or HX, may need less.", "breaks": [{"parts": [{"species": "V(OiPr)2", "name": "diisopropoxovanadium", "spins": {"V(OiPr)2": "quartet", "V(OiPr)2⁺": "triplet", "V(OiPr)2⁻": "triplet"}, "in_ωB97M-V_eV": {"adiabatic ionisation energy": 6.88, "adiabatic electron affinity": 0.44}}, {"species": "OiPr", "name": "isopropoxyl radical", "spins": {"OiPr": "doublet", "OiPr⁺": "singlet", "OiPr⁻": "singlet"}, "in_ωB97M-V_eV": {"adiabatic ionisation energy, to OiPr⁺ (rearranged)": 5.56, "adiabatic electron affinity": 1.72}, "notes": ["OiPr⁺ has 1 stretched or broken C–H bond (1.89 Å) and 1 new O–H contact at a bonding distance (0.98 Å).", "In the search's def2-SVP, the lowest form with the neutral's bonds is a triplet 4.2 eV higher, which may not be a minimum."]}], "thresholds": [{"bond dissociation energy at 0 K": "V(OiPr)3 → V(OiPr)2 + OiPr", "eV": {"ωB97M-V": 3.5, "PBE0-D3(BJ)": 3.38, "r²SCAN-D4": 3.56, "B2GP-PLYP-D3(BJ)": 3.55}, "agreement": "They agree on its sign, and span 0.18 eV (5% of ωB97M-V's).", "of_which_eV": {"zero-point": -0.1, "spin–orbit": 0.0}}, {"dissociative ionisation": "e⁻ + V(OiPr)3 → V(OiPr)2⁺ + OiPr + 2 e⁻", "eV": {"ωB97M-V": 10.38, "PBE0-D3(BJ)": 10.25, "r²SCAN-D4": 10.48, "B2GP-PLYP-D3(BJ)": 10.33}, "agreement": "They agree on its sign, and span 0.23 eV (2% of ωB97M-V's).", "of_which_eV": {"zero-point": -0.08, "spin–orbit": 0.0}, "dissociation_energy_of_V(OiPr)3⁺_into_these_in_ωB97M-V_eV": 3.92}, {"dissociative ionisation": "e⁻ + V(OiPr)3 → V(OiPr)2 + OiPr⁺ (rearranged) + 2 e⁻", "eV": {"ωB97M-V": 9.07, "PBE0-D3(BJ)": 9.03, "r²SCAN-D4": 9.24, "B2GP-PLYP-D3(BJ)": 9.14}, "agreement": "They agree on its sign, and span 0.21 eV (2% of ωB97M-V's).", "of_which_eV": {"zero-point": -0.04, "spin–orbit": 0.0}, "dissociation_energy_of_V(OiPr)3⁺_into_these_in_ωB97M-V_eV": 2.6}, {"dissociative attachment": "e⁻ + V(OiPr)3 → V(OiPr)2⁻ + OiPr", "eV": {"ωB97M-V": 3.07, "PBE0-D3(BJ)": 3.21, "r²SCAN-D4": 3.4, "B2GP-PLYP-D3(BJ)": 3.45}, "agreement": "They agree on its sign, and span 0.38 eV (12% of ωB97M-V's).", "of_which_eV": {"zero-point": -0.14, "spin–orbit": 0.0}, "dissociation_energy_of_V(OiPr)3⁻_into_these_in_ωB97M-V_eV": 3.98}, {"dissociative attachment": "e⁻ + V(OiPr)3 → V(OiPr)2 + OiPr⁻", "eV": {"ωB97M-V": 1.78, "PBE0-D3(BJ)": 1.75, "r²SCAN-D4": 1.89, "B2GP-PLYP-D3(BJ)": 1.77}, "agreement": "They agree on its sign, and span 0.14 eV (8% of ωB97M-V's).", "of_which_eV": {"zero-point": -0.15, "spin–orbit": 0.0}, "dissociation_energy_of_V(OiPr)3⁻_into_these_in_ωB97M-V_eV": 2.69}, {"ion pair": "e⁻ + V(OiPr)3 → V(OiPr)2⁻ + OiPr⁺ (rearranged) + e⁻", "eV": {"ωB97M-V": 8.63, "PBE0-D3(BJ)": 8.86, "r²SCAN-D4": 9.09, "B2GP-PLYP-D3(BJ)": 9.04}, "agreement": "They agree on its sign, and span 0.46 eV (5% of ωB97M-V's).", "of_which_eV": {"zero-point": -0.09, "spin–orbit": 0.0}}]}], "notes": ["In ωB97M-V the lowest dissociative ionisation here is e⁻ + V(OiPr)3 → V(OiPr)2 + OiPr⁺ (rearranged) + 2 e⁻, at 9.07 eV. It's the lowest in the other methods too.", "Of the thresholds given, the lowest whose ion keeps its own bonds is e⁻ + V(OiPr)3 → V(OiPr)2⁺ + OiPr + 2 e⁻, at 10.38 eV.", "In ωB97M-V the lowest dissociative attachment here is e⁻ + V(OiPr)3 → V(OiPr)2 + OiPr⁻, at 1.78 eV. It's the lowest in the other methods too."]}, "structures": [{"species": "V(OiPr)3", "spin": "triplet", "⟨S²⟩_in_ωB97M-V": 2.01, "spins_relaxed": ["singlet", "triplet"], "electronic_energies_of_other_low_spins_over_this_one_eV": {"singlet": {"ωB97M-V": 0.25, "PBE0-D3(BJ)": 0.32, "r²SCAN-D4": 0.24, "B2GP-PLYP-D3(BJ)": 0.32, "note": "This is a mixture of spins (⟨S²⟩ is 0.72 in ωB97M-V), so the pure singlet's gap may differ much."}}, "in_ωB97X-D3(BJ)": {"parts": [{"part": "V", "count": 1, "Hirshfeld_charge_e": 0.51, "Hirshfeld_spin": 1.9}, {"part": "OiPr", "count": 2, "distances_Å": {"V–O": 1.795}, "Hirshfeld_charge_e": -0.18, "Hirshfeld_spin": 0.04}, {"part": "OiPr", "count": 1, "distances_Å": {"V–O": 1.761}, "Hirshfeld_charge_e": -0.15, "Hirshfeld_spin": 0.01}], "angles_degrees": {"O–V–O": [113, 121, 125]}, "zero_point_energy_eV": 8.051, "atoms_Å": "V 0.000 0.000 0.000; C -0.848 1.116 -2.980; C 0.648 1.095 -2.676; C 1.227 2.497 -2.512; O 0.908 0.336 -1.512; H -1.056 1.657 -3.917; H -1.236 0.090 -3.077; H -1.400 1.620 -2.168; H 1.169 0.593 -3.514; H 2.301 2.442 -2.278; H 0.724 3.021 -1.682; H 1.097 3.091 -3.431; C -3.596 -1.630 0.744; C -2.354 -2.104 -0.004; C -2.625 -2.369 -1.482; O -1.338 -1.138 0.128; H -3.969 -0.693 0.298; H -4.398 -2.383 0.694; H -3.359 -1.441 1.802; H -1.986 -3.036 0.466; H -3.004 -1.454 -1.967; H -3.375 -3.165 -1.607; H -1.700 -2.676 -1.993; C -1.600 2.645 0.931; C -0.547 2.144 1.919; C -1.182 1.526 3.162; O 0.310 1.201 1.306; H -2.248 1.811 0.607; H -2.243 3.413 1.389; H -1.120 3.083 0.042; H 0.080 3.002 2.228; H -1.816 0.671 2.874; H -1.805 2.259 3.699; H -0.402 1.161 3.847"}}, {"species": "V(OiPr)3⁺", "spin": "doublet", "⟨S²⟩_in_ωB97M-V": 0.76, "spins_relaxed": ["doublet", "quartet"], "starts_relaxed": {"by the learned potential": 40, "by DFT": 4}, "in_ωB97X-D3(BJ)": {"parts": [{"part": "V", "count": 1, "Hirshfeld_charge_e": 0.73, "Hirshfeld_spin": 1.04}, {"part": "OiPr", "count": 3, "distances_Å": {"V–O": 1.687}, "Hirshfeld_charge_e": 0.09, "Hirshfeld_spin": -0.01}], "angles_degrees": {"O–V–O": [117, 118]}, "zero_point_energy_eV": 8.095, "atoms_Å": "V 0.000 0.000 0.000; C -0.767 1.113 -3.482; C 0.595 1.013 -2.818; C 1.211 2.351 -2.449; O 0.447 0.217 -1.612; H -0.675 1.657 -4.433; H -1.177 0.115 -3.695; H -1.472 1.664 -2.839; H 1.286 0.428 -3.446; H 2.176 2.216 -1.939; H 0.534 2.923 -1.794; H 1.387 2.941 -3.361; C -3.383 -1.686 0.910; C -2.194 -2.140 0.083; C -2.445 -2.171 -1.414; O -1.087 -1.239 0.349; H -3.720 -0.688 0.590; H -4.217 -2.390 0.774; H -3.130 -1.656 1.980; H -1.835 -3.122 0.433; H -2.777 -1.182 -1.772; H -3.237 -2.900 -1.642; H -1.539 -2.467 -1.963; C -1.619 3.165 1.083; C -0.687 2.287 1.900; C -1.376 1.491 2.993; O -0.032 1.364 0.991; H -2.424 2.562 0.632; H -2.082 3.921 1.734; H -1.071 3.689 0.286; H 0.137 2.888 2.318; H -2.179 0.866 2.571; H -1.825 2.178 3.725; H -0.661 0.846 3.524"}}, {"species": "V(OiPr)3⁻", "spin": "quartet", "⟨S²⟩_in_ωB97M-V": 3.76, "spins_relaxed": ["doublet", "quartet"], "starts_relaxed": {"by the learned potential": 72, "by DFT": 6}, "in_ωB97X-D3(BJ)": {"parts": [{"part": "V", "count": 1, "Hirshfeld_charge_e": 0.27, "Hirshfeld_spin": 2.77}, {"part": "OiPr", "count": 3, "distances_Å": {"V–O": 1.915}, "Hirshfeld_charge_e": -0.43, "Hirshfeld_spin": 0.07}], "angles_degrees": {"O–V–O": [119, 120]}, "zero_point_energy_eV": 7.95, "atoms_Å": "V 0.000 0.000 0.000; C 1.269 2.099 -3.180; C -0.018 1.724 -2.433; C -1.229 1.757 -3.374; O 0.108 0.469 -1.853; H 1.465 1.358 -3.974; H 2.122 2.085 -2.485; H 1.204 3.102 -3.640; H -0.185 2.512 -1.659; H -1.370 2.752 -3.835; H -1.095 1.011 -4.176; H -2.142 1.494 -2.816; C 2.450 2.288 0.739; C 2.182 1.143 1.725; C 3.487 0.683 2.390; O 1.566 0.066 1.104; H 2.930 3.154 1.230; H 3.106 1.931 -0.074; H 1.506 2.624 0.280; H 1.531 1.552 2.535; H 3.275 -0.135 3.097; H 3.985 1.504 2.937; H 4.179 0.297 1.623; C -3.106 1.795 0.302; C -2.475 0.919 1.393; C -1.645 1.775 2.361; O -1.720 -0.107 0.839; H -2.314 2.287 -0.287; H -3.696 1.168 -0.386; H -3.765 2.575 0.726; H -3.312 0.476 1.984; H -2.260 2.539 2.870; H -0.836 2.286 1.811; H -1.174 1.131 3.121"}}], "notes_on_the_results": {"doubts": ["In the reference determinant of B2GP-PLYP-D3(BJ), V(OiPr)2⁻ is a mixture of spins (⟨S²⟩ is 2.71, against 2.00 for a pure triplet), which makes B2GP-PLYP-D3(BJ) less sure.", "In B2GP-PLYP-D3(BJ), V(OiPr)3 at the anion's structure slid away from the electronic state that it started in."]}, "run_times": ["ωB97X-D3(BJ) relaxations of a neutral species, with its vibrations, and its single points in four functionals and with spin–orbit coupling, and its ions at that structure, its Hartree–Fock orbitals and its dipole in small fields, in PySCF (34 atoms): 9,826 s on 16 vCPUs (AMD EPYC).", "search over the ions' shapes, conformers and spins, with the learned potential OrbMol-v2, 3 runs (11 to 34 atoms): 86 to 391 s each on 4 vCPUs (AMD EPYC).", "ωB97X-D3(BJ) relaxations of a cation, with its vibrations, and its single points in four functionals and with spin–orbit coupling, in PySCF (34 atoms): 5,304 s on 16 vCPUs (AMD EPYC).", "ωB97X-D3(BJ) relaxations of an anion, with its vibrations, and its single points in four functionals and with spin–orbit coupling, in PySCF (34 atoms): 7,427 s on 16 vCPUs (AMD EPYC).", "search over shapes, conformers and spins, with the learned potential OrbMol-v2 (23 atoms): 74 s on 4 vCPUs (AMD EPYC).", "ωB97X-D3(BJ) relaxations of a neutral species, with its vibrations, and its single points in four functionals and with spin–orbit coupling, and its ions at that structure, its Hartree–Fock orbitals and its dipole in small fields, in PySCF (23 atoms): 2,878 s on 8 vCPUs (AMD EPYC).", "ωB97X-D3(BJ) relaxations of a cation, with its vibrations, and its single points in four functionals and with spin–orbit coupling, in PySCF (23 atoms): 2,309 s on 8 vCPUs (AMD EPYC).", "ωB97X-D3(BJ) relaxations of an anion, with its vibrations, and its single points in four functionals and with spin–orbit coupling, in PySCF (23 atoms): 4,027 s on 8 vCPUs (AMD EPYC).", "ωB97X-D3(BJ) relaxations of a neutral species, with its vibrations, and its single points in four functionals and with spin–orbit coupling, and its ions at that structure, its Hartree–Fock orbitals and its dipole in small fields, in PySCF (11 atoms): 657 s on 4 vCPUs (AMD EPYC).", "ωB97X-D3(BJ) relaxations of a cation, with its vibrations, and its single points in four functionals and with spin–orbit coupling, in PySCF (11 atoms): 291 s on 4 vCPUs (AMD EPYC).", "ωB97X-D3(BJ) relaxations of an anion, with its vibrations, and its single points in four functionals and with spin–orbit coupling, in PySCF (11 atoms): 451 s on 4 vCPUs (AMD EPYC)."]}